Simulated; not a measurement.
{"formula": "Tl5Te2Cl", "space_group": "I4/mcm", "property": "orbital make-up of the electronic states", "method": {"name": "r²SCAN+rVV10, with Löwdin's projections of the states", "program": "our DFT code", "known_error": "In our tests on 61 crystals, our DFT code and VASP agreed within 0.05 eV on a centre and 1 point on a share nine times in ten, but another choice of orbitals often changes a share by 10 to 60% of itself, and typically moves a centre by 0.1 eV, or by 0.3 for an early metal's d and 0.7 for a metal's p."}, "notes": ["Our DFT code projects the states on free atoms' orbitals, made orthogonal by Löwdin's method, and our own script averages over energy, so counts and shares are approximate.", "A shell's centre is the mean energy of the middle 80% of its filled states, over all its element's atoms, and its marks are the means around their 10% and 90% points. Its count includes its share of the bonds, so a formally empty shell has one too.", "Energies are from the valence-band top, and states are counted down to −17 eV. A shell may have gaps between its marks, so its centre is a mean and needn't be a level. Weight in a distant band can pull a mark far out, and the centre too.", "The shares of the highest filled and the lowest empty state are means over any states that are degenerate with them. Those within 0.3 eV can differ, since a flatter band nearby can outweigh that state.", "The rest of the states lies in shells that aren't named, such as most elements' outer s, or in no orbital, as between the atoms.", "These states are calculated without spin–orbit coupling, which would split Te 5p and Tl 6p, and could mix or swap the make-up of the band edges.", "The remaining notes are on the crystal's structure and ground state.", "The ground state's two gaps alone don't show whether spin–orbit coupling has inverted the bands."], "caution": "The crystal's structure or ground state is in some doubt; see the notes after the results.", "structure": {"cell": {"a": 8.999, "c": 12.658}, "sites": [["Tl", "4c", 0, 0, 0], ["Tl", "16l", 0.1487, 0.6487, 0.1564], ["Te", "8h", 0.3448, 0.8448, 0], ["Cl", "4a", 0, 0, 0.25]], "relaxed_in": "r²SCAN+rVV10", "starting_structure": "a calculated one from the Materials Cloud three-dimensional crystals database, as copied in the data set Massive Atomic Diversity"}, "values": {"filled_shells": {"Tl 6s": {"electrons_per_atom": 1.8, "centre_eV": -5.35, "lower_mark_eV": -7.2, "upper_mark_eV": -1.6}, "Tl 6p": {"electrons_per_atom": 1.1, "centre_eV": null, "lower_mark_eV": null, "upper_mark_eV": -1.3}, "Te 5s": {"electrons_per_atom": 1.7, "centre_eV": -10.87, "lower_mark_eV": -12.2, "upper_mark_eV": -7.4}, "Te 5p": {"electrons_per_atom": 4.3, "centre_eV": -2.25, "lower_mark_eV": -5.8, "upper_mark_eV": -0.9}, "Cl 3p": {"electrons_per_atom": 5.5, "centre_eV": -3.34, "lower_mark_eV": -4.6, "upper_mark_eV": -2.5}}, "shares_within_0.3_eV_of_the_valence_band_top_percent": {"Te 5p": 54, "Tl 6s": 33, "Tl 6p": 11, "the rest": 1}, "shares_within_0.3_eV_of_the_conduction_band_bottom_percent": {"Tl 6p": 85, "Te 5p": 3, "Cl 3p": 2, "Tl 6s": 1, "the rest": 10}, "shares_of_the_highest_filled_state_percent": {"Te 5p": 57, "Tl 6s": 37, "Tl 6p": 5, "the rest": 1}, "shares_of_the_lowest_empty_state_percent": {"Tl 6p": 87, "the rest": 13}}, "ground_state": {"method": "r²SCAN+rVV10", "program": "our DFT code", "energy_above_hull_meV_per_atom": 8, "magnetic_order": "none"}, "notes_on_the_results": {"notes": ["Part of Tl 6p lies far down, among the s bands, which pull its lower mark down to −11.3 eV, and can pull its centre too, which comes out at −4.31 eV, so neither is given as a value.", "The remaining notes are on the crystal's structure and ground state.", "Another structure of this formula, one built by analogy with a form of Tl₅Se₂Cl, in space group P4/ncc, lies 6 meV per atom below the crystal.", "In r²SCAN+rVV10, a gap as narrow as this crystal's is often half the real one, or less."]}, "run_times": {"this_property": ["Our DFT code, r²SCAN+rVV10 single point with density of states (16 atoms, 5×5×5 k-mesh, 9×9×9 k-mesh for the density of states): 35 s on 16 vCPUs (AMD EPYC)."]}}